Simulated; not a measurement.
{"formula": "CaMnSi", "space_group": "P4/nmm", "property": "refractive index and optical absorption", "method": {"name": "r²SCAN+rVV10 by independent particles, moved to HSE06's gap, without excitons, local fields, phonons or spin–orbit coupling", "program": "dft"}, "notes": ["HSE06 can hold up moments and open a false gap in a compound that is really a metal, as many with one d electron or a mixed valence are.", "The remaining notes are on the crystal's structure and ground state.", "r²SCAN+rVV10 can choose the wrong magnetic order, or give one to a crystal that really has none."], "caution": "Some of these results are doubtful; see the notes after them.", "structure": {"origin_choice": 2, "cell": {"a": 4.182, "c": 7.035}, "sites": [["Ca", "2c", 0.25, 0.25, 0.3331], ["Mn", "2a", 0.75, 0.25, 0], ["Si", "2c", 0.25, 0.25, 0.7903]], "relaxed_in": "r²SCAN+rVV10", "starting_structure": "a guess, made by putting other elements into a known structure and scaling its cell"}, "values": {"refractive_index_at_589_nm": null, "onset_of_direct_absorption_at_1_per_μm_eV": null}, "ground_state": {"method": "r²SCAN+rVV10", "program": "dft", "energy_above_hull_meV_per_atom": 0, "magnetic_order": "antiferromagnetic"}, "notes_on_the_results": {"notes": ["The unshifted direct gap is under 0.15 eV. The dipoles grow as one over that gap, and a shift doesn't shrink them, so the absorption near the edge can be far too high. So none of the figures in these notes is given as a value.", "Optical spectrum by independent particles, in the DFT code with r²SCAN+rVV10, without excitons, local fields, phonons or spin–orbit coupling. Every transition is moved up by 0.33 eV, which makes the least direct gap 0.45 eV, as in HSE06. The band gap in HSE06 is 0.41 eV, and without phonons nothing is absorbed between the two.", "The transition across r²SCAN+rVV10's least direct gap is weak: its Kane energy 2|p|²/m is 0.08 eV, as a mean over polarisations (0.12 across c and 0.00 along c). That is summed over the 2 transitions within about 0.03 eV of the lowest. The first one at that point whose mean Kane energy is 1 eV or more lies 0.25 eV higher.", "Averaged over polarisations, absorption reaches 1 per μm (10⁴ cm⁻¹) at 0.45 eV, which is 0.03 eV above the band gap of 0.41 eV, and 10 per μm at 1.12 eV. At 589 nm (2.10 eV) it is 42 per μm.", "Some polarisation reaches 1 per μm at 0.45 eV, and at 0.80 eV all of them do, a spread of 0.35 eV. By axis, it is first reached at 0.45 eV across c and 0.80 eV along c.", "Up to 7 eV, the mean ε₂ has peaks of 6.3 at 0.6 eV, 20 at 2.7 eV and 8.6 at 5.3 eV.", "With the ions held, the mean permittivity is 19.20 in the static limit, for a long-wave index of 4.38 and a birefringence of 0.706. At 589 nm the mean refractive index is 4.06 (4.23 across c and 3.69 along c), with a birefringence of 0.547. That photon's energy lies above the direct gap, so the index there is the real part of a complex one, and can change fast with the wavelength. The mean index doesn't rise from 656 nm to 486, where it is 4.11 and 4.06, so it has no Abbe number.", "Sunlight (AM1.5G) offers 66.9 mA/cm² above the band gap of 0.41 eV, of which a film 500 nm thick on a mirror, with no reflection at its front, absorbs 66.5. With only the radiative loss of a perfect absorber with that gap, the film's efficiency would be 10.3%.", "The shift exceeds the gap that it corrects, so the strength of the absorption near the edge is uncertain. In a magnet one shift for all transitions is crude, and those within an ion's own shell, which colour many such crystals, are missing.", "The remaining notes are on the crystal's structure and ground state.", "The crystal's strongest bonds, judged by their lengths, formed layers before its relaxation, and now form a three-dimensional network.", "Calculated moments can open a gap as narrow as this crystal's in one that is really a metal, as r²SCAN's do in TaSe₂, though a real gap may also be wider."], "on_the_method": {"known_error": "Our tests don't cover a spectrum that fails its checks."}}, "run_times": {"this_property": ["HSE06 single point with band energies, 11 runs (12 atoms, 36 k-points, spin-polarised): from 29 s (bands at 2 k-points) to 42 s (bands at 6 k-points) on 16 vCPUs (AMD EPYC), summing to 6.9 min.", "HSE06 single point (12 atoms, 36 k-points, spin-polarised): 81 s on 16 vCPUs (AMD EPYC).", "r²SCAN+rVV10 single point with independent-particle optics, 2 runs (12 atoms, 392 k-points, spin-polarised): 25 s (1 k-point for the optics, 56 empty bands) and 8.9 min (88 empty bands) on 16 vCPUs (AMD EPYC).", "Together these used 4.7 vCPU-hours."]}}